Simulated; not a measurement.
{"formula": "K2LiBe2F7", "space_group": "P-42_1m", "property": "refractive index and optical absorption", "method": {"name": "r²SCAN by independent particles, moved to HSE06's gap, without excitons, local fields, phonons or spin–orbit coupling", "program": "dft", "known_error": "In our tests on 54 crystals with direct gaps over 1.2 eV, it missed the refractive index measured below the gap by 3% on average, while Abbe numbers were about a quarter too high, and absorption near the edge was often only half the measured."}, "notes": ["The onsets rest on HSE06's gap, which is too narrow in such halides, and leave out excitons, which lower a real edge and so take back part of that error. In our tests on five, that gap lay from 1.5 eV under the measured edge of absorption to 0.3 above it.", "The remaining notes are on the crystal's structure and ground state.", "The gap of a halide in r²SCAN is typically 25 to 35% too narrow, by our tests."], "values": {"refractive_index_at_long_wavelengths": 1.34, "electronic_permittivity": 1.8, "refractive_index_at_589_nm": 1.35, "refractive_index_at_589_nm_by_polarisation": {"across c": 1.34, "along c": 1.35}, "birefringence_at_long_wavelengths": 0.002, "birefringence_at_589_nm": 0.002, "abbe_number": 130, "onset_of_direct_absorption_at_1_per_μm_eV": 9.78, "onset_above_band_gap_eV": 0.27, "onset_of_direct_absorption_at_10_per_μm_eV": 10.36, "direct_absorption_at_589_nm_per_μm": 0, "efficiency_of_an_ideal_solar_cell_0.5_μm_thick_by_direct_absorption_percent": 0.0}, "structure": {"cell": {"a": 7.905, "c": 5.249}, "sites": [["K", "4e", 0.1624, 0.6624, 0.4893], ["Li", "2a", 0, 0, 0], ["Be", "4e", 0.3626, 0.8626, 0.0446], ["F", "2c", 0, 0.5, 0.8653], ["F", "4e", 0.3593, 0.8593, 0.7556], ["F", "8f", 0.0789, 0.1946, 0.832]], "relaxed_in": "r²SCAN", "starting_structure": "a guess, made by putting other elements into another crystal's structure, and relaxing or resizing it with learned potentials"}, "ground_state": {"method": "r²SCAN", "program": "dft", "energy_above_hull_meV_per_atom": 0, "magnetic_order": "none"}, "notes_on_the_results": {"notes": ["Every transition is moved up by 1.41 eV, which makes the least direct gap 9.64 eV, as in HSE06. The band gap in HSE06 is 9.51 eV, and without phonons nothing is absorbed between the two.", "The transition across r²SCAN's least direct gap, at Γ, is weak: its Kane energy 2|p|²/m is 0.30 eV, as a mean over polarisations (0.45 across c and 0.00 along c). That is summed over the 3 transitions within about 0.03 eV of the lowest. The first transition at that point whose mean Kane energy is 1 eV or more lies 0.11 eV higher.", "Some polarisation reaches 1 per μm at 9.76 eV, and at 9.86 eV all of them do, a spread of 0.10 eV. By axis, it is first reached at 9.76 eV across c and 9.86 eV along c.", "Up to 17 eV, the mean ε₂, smoothed by 0.1 eV, has peaks of 1.2 at 14.3 eV and 1.2 at 15.3 eV."]}, "run_times": {"this_property": ["HSE06 single point (24 atoms, 16 k-points): 12 s on 16 vCPUs (AMD EPYC).", "r²SCAN single point with independent-particle optics (24 atoms, 48 k-points, 12-point k-mesh for the optics, 160 bands, k·p interpolation between the k-points): 64 s on 4 vCPUs (Intel Xeon).", "r²SCAN single point with independent-particle optics (24 atoms, 48 k-points, 1 k-point for the optics, 58 empty bands): 46 s on 4 vCPUs (Intel Xeon).", "Together these used 11 vCPU-minutes."]}}